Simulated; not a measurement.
{"pair": "Kr–Ru", "atomic_numbers": [36, 44], "series": ["Short-range repulsion between Kr and another atom", "Short-range repulsion between Ru and another atom"], "about": "The energy of two neutral atoms as they're pushed together, over that of the separate atoms in the same method. It sets how an ion scatters and slows in plasma etching, sputtering and implantation. Each value is that of the lowest electronic state found with the nuclei at rest. A real collision can be too fast to stay in that state, and can eject electrons, and in a solid the neighbours change the last few eV.", "method": "All-electron calculations in PySCF, spin-unrestricted, with scalar relativity (spin-free X2C), Gaussian nuclei, density fitting and no spin–orbit coupling. The basis is Dyall's uncontracted all-electron triple-zeta one, to which we added even-tempered diffuse functions, and d and f functions in its gaps. It has no counterpoise correction. Of the functionals, r²SCAN is the main one, and only ωB97M-V has a term for dispersion.", "search": "At each distance r²SCAN searched the spins and the numbers of filled σ, π, δ and φ orbitals, in the like double-zeta basis, with real orbitals and the symmetry C2v. It moved one electron at a time, tried the neighbouring distances' configurations and orbitals, and tried opposite spins on the two atoms. The other methods ranked up to twelve of its configurations within 2 eV of its lowest, in that basis. Its own lowest few and each of theirs were then run in the triple-zeta basis, where each method gives its lowest. They all start from r²SCAN's orbitals, so they can miss a state that it puts higher or lacks, as where Hartree–Fock would part the two spins further, or slide into another of the same symmetry. No solution's stability was tested, so one may be a saddle point, and too high. For each free atom, up to eight within 2 eV were run in every method. A d-block atom was also run from every high-spin filling of its s and d orbitals, and of their hybrids. Under about 100 eV, Hartree–Fock then made a like search of its own for the pair, and gives the lower of its two results. MP2 and CCSD(T) weren't run on that search's states.", "correlated_methods": "CCSD(T) is unrestricted MP2 in the triple-zeta basis, plus the difference between CCSD(T) and MP2 in the double-zeta one, without its highest empty orbitals. For the pair it's the lowest over the configurations that are lowest in r²SCAN, ωB97M-V or MP2. A run with an amplitude over 0.6 has broken down, and isn't counted, for the pair or for an atom. CCSD(T) also needs the same Hartree–Fock determinant in both bases. So under 100 eV it isn't given where a jump in the difference between their MP2 correlation energies suggests otherwise, as at about 0.2% of points. MP2 and CCSD(T) correlate the outer 34 of the 80 electrons, and are given only at distances where a gap still lies between those and the rest. In MP2 tests of four heavy pairs that freeze shallow shells, that raised the repulsion by up to 4% at 20 to 110 eV, and by up to 16% at a few eV.", "formulas": "ZBL, Kr–C and Molière aren't calculations of this pair. They're the general screened Coulomb formulas that simulators of sputtering and implantation use, with the last two on Firsov's screening length, as in SDTrimSP's manual (Mutzke et al., report IPP 2019-02).", "numerical_checks": "A sample of 89 pairs was searched again, about twice as widely. Atoms with open d shells are the hardest to search, and there is one such atom in 39 of those pairs, and two in 14. Of the sample's 1845 distances, the second search was over 0.05 eV lower at 5 (at worst by 0.08 eV, for Mg–La at 2.2 Å, or 4% of its energy of 2.11 eV), and the first at 4 (at worst by 0.12 eV, for Br–Zr at 2 Å, or 7.1% of its energy of -1.67 eV). At 24 test geometries of 12 pairs, a much finer grid, exact integrals on the same density, and dropping fewer nearly dependent functions each moved r²SCAN's repulsion by at most 0.004 eV, and at most 0.7%.", "lab_check": "This sort of pair hasn't been checked against measurements, which we have only for pairs of noble gases. Pairs of noble gases missed our check against 26 curves of 14 pairs, which were fitted to the scattering of fast beams between 1954 and 1974, and mostly come from one review (Leonas, Sov. Phys. Usp. 15, 266 (1973)). At the middles of those curves, from 0.4 to 78 eV, r²SCAN's closest approach is off by a mean 5.4% (the mark was 5%, the signed mean is +3.7% and the worst 13%), CCSD(T)'s by 5.4% and the ZBL formula's by 9.7%. In its changes between pairs, of a mean 0.61 Å, r²SCAN is off by 21% (the mark was a third), with the right sign in 219 of the 222 over 0.1 Å.", "doubts": ["Some of these results are doubtful; see the notes after them."], "free_atoms_in_r²SCAN": {"Kr": {"spin": 0, "highest_filled_level_eV": -9.65}, "Ru": {"spin": 4, "highest_filled_level_eV": -4.29}}, "energies_eV": [{"distance_Å": 0.3, "r²SCAN": 9728.8, "LDA": 9703.9, "PBE0": 9723.1, "ωB97M-V": 9728.6, "Hartree–Fock": 9742.4, "ZBL": 9881.6, "Kr–C": 9505.0, "Molière": 10034.1}, {"distance_Å": 0.35, "r²SCAN": 6523.1, "LDA": 6503.2, "PBE0": 6518.9, "ωB97M-V": 6523.5, "Hartree–Fock": 6533.9, "ZBL": 6632.7, "Kr–C": 6381.6, "Molière": 7040.1}, {"distance_Å": 0.4, "r²SCAN": 4607.5, "LDA": 4590.7, "PBE0": 4604.2, "ωB97M-V": 4607.8, "Hartree–Fock": 4617.6, "ZBL": 4607.1, "Kr–C": 4422.9, "Molière": 5095.3}, {"distance_Å": 0.45, "r²SCAN": 3298.3, "LDA": 3285.0, "PBE0": 3296.0, "ωB97M-V": 3298.4, "Hartree–Fock": 3307.4, "MP2": 3300.3, "CCSD(T)": 3302.0, "ZBL": 3289.1, "Kr–C": 3144.9, "Molière": 3770.3}, {"distance_Å": 0.5, "r²SCAN": 2349.3, "LDA": 2338.7, "PBE0": 2347.6, "ωB97M-V": 2349.4, "Hartree–Fock": 2355.4, "MP2": 2349.2, "CCSD(T)": 2350.7, "ZBL": 2401.2, "Kr–C": 2284.3, "Molière": 2835.8}, {"distance_Å": 0.6, "r²SCAN": 1285.7, "LDA": 1277.8, "PBE0": 1284.8, "ωB97M-V": 1285.8, "Hartree–Fock": 1290.8, "MP2": 1284.6, "CCSD(T)": 1286.0, "ZBL": 1348.4, "Kr–C": 1268.4, "Molière": 1660.6}, {"distance_Å": 0.7, "r²SCAN": 766.8, "LDA": 760.5, "PBE0": 766.3, "ωB97M-V": 767.0, "Hartree–Fock": 772.0, "MP2": 765.8, "CCSD(T)": 767.2, "ZBL": 797.9, "Kr–C": 742.4, "Molière": 1003.7}, {"distance_Å": 0.8, "r²SCAN": 477.9, "LDA": 472.4, "PBE0": 477.5, "ωB97M-V": 478.0, "Hartree–Fock": 483.1, "MP2": 477.0, "CCSD(T)": 478.4, "ZBL": 491.0, "Kr–C": 451.8, "Molière": 620.1}, {"distance_Å": 0.9, "r²SCAN": 301.3, "LDA": 296.5, "PBE0": 301.1, "ωB97M-V": 301.5, "Hartree–Fock": 307.0, "MP2": 300.2, "CCSD(T)": 301.9, "ZBL": 311.4, "Kr–C": 282.9, "Molière": 389.4}, {"distance_Å": 1.0, "r²SCAN": 190.0, "LDA": 185.8, "PBE0": 189.7, "ωB97M-V": 190.0, "Hartree–Fock": 195.4, "MP2": 188.5, "CCSD(T)": 190.2, "ZBL": 202.6, "Kr–C": 181.1, "Molière": 247.6}, {"distance_Å": 1.1, "r²SCAN": 120.6, "LDA": 117.0, "PBE0": 120.5, "ωB97M-V": 121.1, "Hartree–Fock": 125.9, "MP2": 119.4, "CCSD(T)": 121.1, "ZBL": 134.7, "Kr–C": 117.8, "Molière": 159.0}, {"distance_Å": 1.2, "r²SCAN": 77.26, "LDA": 74.08, "PBE0": 77.23, "ωB97M-V": 77.74, "Hartree–Fock": 82.41, "MP2": 76.05, "CCSD(T)": 77.66, "ZBL": 91.28, "Kr–C": 77.59, "Molière": 103.0}, {"distance_Å": 1.3, "r²SCAN": 50.24, "LDA": 47.37, "PBE0": 50.22, "ωB97M-V": 50.62, "Hartree–Fock": 55.04, "MP2": 49.09, "CCSD(T)": 50.56, "ZBL": 62.96, "Kr–C": 51.62, "Molière": 67.18}, {"distance_Å": 1.4, "r²SCAN": 33.04, "LDA": 30.42, "PBE0": 33.03, "ωB97M-V": 33.32, "Hartree–Fock": 37.5, "MP2": 31.98, "CCSD(T)": 33.28, "ZBL": 44.13, "Kr–C": 34.61, "Molière": 44.07}, {"distance_Å": 1.5, "r²SCAN": 21.89, "LDA": 19.5, "PBE0": 21.89, "ωB97M-V": 22.08, "Hartree–Fock": 25.98, "MP2": 20.94, "CCSD(T)": 22.07, "ZBL": 31.39, "Kr–C": 23.36, "Molière": 29.07}, {"distance_Å": 1.6, "r²SCAN": 14.54, "LDA": 12.41, "PBE0": 14.56, "ωB97M-V": 14.61, "Hartree–Fock": 18.03, "MP2": 13.74, "CCSD(T)": 14.69, "ZBL": 22.63, "Kr–C": 15.84, "Molière": 19.25}, {"distance_Å": 1.8, "r²SCAN": 6.194, "LDA": 4.569, "PBE0": 6.229, "ωB97M-V": 6.121, "Hartree–Fock": 9.09, "MP2": 5.606, "CCSD(T)": 6.299, "ZBL": 12.18, "Kr–C": 7.385, "Molière": 8.544}, {"distance_Å": 2.0, "r²SCAN": 2.703, "LDA": 1.357, "PBE0": 2.743, "ωB97M-V": 2.496, "Hartree–Fock": 4.769, "MP2": 2.414, "CCSD(T)": 2.819, "ZBL": 6.823, "Kr–C": 3.489, "Molière": 3.839}, {"distance_Å": 2.2, "r²SCAN": 1.374, "LDA": 0.192, "PBE0": 1.411, "ωB97M-V": 1.052, "Hartree–Fock": 2.464, "MP2": 0.973, "CCSD(T)": 1.33, "ZBL": 3.941, "Kr–C": 1.666, "Molière": 1.742}, {"distance_Å": 2.4, "r²SCAN": 0.702, "LDA": -0.03, "PBE0": 0.795, "ωB97M-V": 0.587, "Hartree–Fock": 1.347, "MP2": 0.64, "CCSD(T)": 0.758, "ZBL": 2.331, "Kr–C": 0.802, "Molière": 0.797}, {"distance_Å": 2.6, "r²SCAN": 0.306, "LDA": -0.044, "PBE0": 0.389, "ωB97M-V": 0.323, "Hartree–Fock": 0.788, "MP2": 0.32, "CCSD(T)": 0.353, "ZBL": 1.405, "Kr–C": 0.389, "Molière": 0.367}, {"distance_Å": 2.8, "r²SCAN": 0.127, "LDA": -0.133, "PBE0": 0.196, "ωB97M-V": 0.132, "Hartree–Fock": 0.492, "MP2": 0.147, "CCSD(T)": 0.165, "ZBL": 0.858, "Kr–C": 0.19, "Molière": 0.17}, {"distance_Å": 3.0, "r²SCAN": 0.044, "LDA": -0.149, "PBE0": 0.1, "ωB97M-V": 0.045, "Hartree–Fock": 0.321, "MP2": 0.061, "CCSD(T)": 0.075, "ZBL": 0.53, "Kr–C": 0.093, "Molière": 0.079}, {"distance_Å": 3.25, "r²SCAN": 0.0, "LDA": -0.133, "PBE0": 0.041, "ωB97M-V": 0.001, "Hartree–Fock": 0.194, "MP2": 0.008, "CCSD(T)": 0.02, "ZBL": 0.293, "Kr–C": 0.038, "Molière": 0.031}], "closest_approach": {"about": "The turning point of a head-on collision with that energy in the centre-of-mass frame, by interpolating each method's energies.", "values": [{"energy_eV": 1, "distance_Å": {"r²SCAN": 2.297, "LDA": 2.039, "PBE0": 2.322, "ωB97M-V": 2.215, "Hartree–Fock": 2.508, "MP2": 2.191, "CCSD(T)": 2.302, "ZBL": 2.737, "Kr–C": 2.339, "Molière": 2.342}, "formulas'_errors_in_%_of_r²SCAN's_distance": {"ZBL": 19.2, "Kr–C": 1.8, "Molière": 1.9}, "of_the_methods_but_Hartree–Fock": {"spread_in_%_of_r²SCAN's_distance": 12.3, "against_ZBL": "all stop the atoms closer together"}}, {"energy_eV": 3, "distance_Å": {"r²SCAN": 1.973, "LDA": 1.875, "PBE0": 1.976, "ωB97M-V": 1.958, "Hartree–Fock": 2.139, "MP2": 1.949, "CCSD(T)": 1.984, "ZBL": 2.303, "Kr–C": 2.041, "Molière": 2.062}, "formulas'_errors_in_%_of_r²SCAN's_distance": {"ZBL": 16.7, "Kr–C": 3.4, "Molière": 4.5}, "of_the_methods_but_Hartree–Fock": {"spread_in_%_of_r²SCAN's_distance": 5.5, "against_ZBL": "all stop the atoms closer together"}}, {"energy_eV": 10, "distance_Å": {"r²SCAN": 1.688, "LDA": 1.645, "PBE0": 1.688, "ωB97M-V": 1.688, "Hartree–Fock": 1.771, "MP2": 1.671, "CCSD(T)": 1.691, "ZBL": 1.867, "Kr–C": 1.72, "Molière": 1.761}, "formulas'_errors_in_%_of_r²SCAN's_distance": {"ZBL": 10.6, "Kr–C": 1.9, "Molière": 4.3}, "of_the_methods_but_Hartree–Fock": {"spread_in_%_of_r²SCAN's_distance": 2.7, "against_ZBL": "all stop the atoms closer together"}}, {"energy_eV": 30, "distance_Å": {"r²SCAN": 1.423, "LDA": 1.403, "PBE0": 1.423, "ωB97M-V": 1.425, "Hartree–Fock": 1.461, "MP2": 1.415, "CCSD(T)": 1.425, "ZBL": 1.514, "Kr–C": 1.436, "Molière": 1.492}, "formulas'_errors_in_%_of_r²SCAN's_distance": {"ZBL": 6.3, "Kr–C": 0.9, "Molière": 4.9}, "of_the_methods_but_Hartree–Fock": {"spread_in_%_of_r²SCAN's_distance": 1.6, "against_ZBL": "all stop the atoms closer together"}}, {"energy_eV": 100, "distance_Å": {"r²SCAN": 1.142, "LDA": 1.134, "PBE0": 1.142, "ωB97M-V": 1.143, "Hartree–Fock": 1.154, "MP2": 1.139, "CCSD(T)": 1.143, "ZBL": 1.176, "Kr–C": 1.139, "Molière": 1.207}, "formulas'_errors_in_%_of_r²SCAN's_distance": {"ZBL": 3.0, "Kr–C": -0.2, "Molière": 5.7}, "of_the_methods_but_Hartree–Fock": {"spread_in_%_of_r²SCAN's_distance": 0.8, "against_ZBL": "all stop the atoms closer together"}}, {"energy_eV": 300, "distance_Å": {"r²SCAN": 0.901, "LDA": 0.897, "PBE0": 0.901, "ωB97M-V": 0.901, "Hartree–Fock": 0.905, "MP2": 0.9, "CCSD(T)": 0.901, "ZBL": 0.908, "Kr–C": 0.887, "Molière": 0.957}, "formulas'_errors_in_%_of_r²SCAN's_distance": {"ZBL": 0.8, "Kr–C": -1.5, "Molière": 6.3}, "of_the_methods_but_Hartree–Fock": {"spread_in_%_of_r²SCAN's_distance": 0.4, "against_ZBL": "all stop the atoms closer together"}}, {"energy_eV": 1000, "distance_Å": {"r²SCAN": 0.647, "LDA": 0.646, "PBE0": 0.647, "ωB97M-V": 0.647, "Hartree–Fock": 0.648, "MP2": 0.647, "CCSD(T)": 0.647, "ZBL": 0.656, "Kr–C": 0.643, "Molière": 0.701}, "formulas'_errors_in_%_of_r²SCAN's_distance": {"ZBL": 1.4, "Kr–C": -0.6, "Molière": 8.3}, "of_the_methods_but_Hartree–Fock": {"spread_in_%_of_r²SCAN's_distance": 0.2, "against_ZBL": "all stop the atoms closer together"}}, {"energy_eV": 3000, "distance_Å": {"r²SCAN": 0.4639, "LDA": 0.4633, "PBE0": 0.4638, "ωB97M-V": 0.4639, "Hartree–Fock": 0.4643, "MP2": 0.4636, "CCSD(T)": 0.4637, "ZBL": 0.4643, "Kr–C": 0.4572, "Molière": 0.4899}, "formulas'_errors_in_%_of_r²SCAN's_distance": {"ZBL": 0.1, "Kr–C": -1.5, "Molière": 5.6}, "of_the_methods_but_Hartree–Fock": {"spread_in_%_of_r²SCAN's_distance": 0.1, "against_ZBL": "all stop the atoms closer together"}}]}, "momentum_transfer_cross_section": {"about": "The classical scattering integral of 1 − cos θ over the impact area, at that energy in the centre-of-mass frame, by our own quadrature. A calculated curve counts only where it's positive, so the pair's attraction is left out. The nuclear stopping is the energy that the moving atom loses to one at rest, integrated over the impact area, and so is that area times half its loss in a head-on collision. It's for the elements' mean masses, and leaves out electronic stopping.", "values": [{"energy_eV": 100, "area_Å²": {"r²SCAN": 4.68, "LDA": 4.62, "PBE0": 4.68, "ωB97M-V": 4.7, "Hartree–Fock": 4.81, "MP2": 4.65, "CCSD(T)": 4.69, "ZBL": 5.05, "Kr–C": 4.7, "Molière": 5.2}, "formulas'_errors_in_%_of_r²SCAN's_area": {"ZBL": 8.0, "Kr–C": 0.4, "Molière": 11.2}, "nuclear_stopping": {"Kr on Ru": {"energy_in_the_laboratory_eV": 183, "eV_Å²": {"r²SCAN": 424.0, "ZBL": 458.0}}, "Ru on Kr": {"energy_in_the_laboratory_eV": 221, "eV_Å²": {"r²SCAN": 512.0, "ZBL": 553.0}}}}, {"energy_eV": 300, "area_Å²": {"r²SCAN": 3.0, "LDA": 2.98, "PBE0": 3.0, "ωB97M-V": 3.01, "Hartree–Fock": 3.03, "MP2": 3.0, "CCSD(T)": 3.01, "ZBL": 3.09, "Kr–C": 2.94, "Molière": 3.37}, "formulas'_errors_in_%_of_r²SCAN's_area": {"ZBL": 2.8, "Kr–C": -2.2, "Molière": 12.4}, "nuclear_stopping": {"Kr on Ru": {"energy_in_the_laboratory_eV": 549, "eV_Å²": {"r²SCAN": 817.0, "ZBL": 840.0}}, "Ru on Kr": {"energy_in_the_laboratory_eV": 662, "eV_Å²": {"r²SCAN": 985.0, "ZBL": 1010.0}}}}, {"energy_eV": 1000, "area_Å²": {"r²SCAN": 1.64, "LDA": 1.64, "PBE0": 1.64, "ωB97M-V": 1.65, "Hartree–Fock": 1.65, "MP2": 1.64, "CCSD(T)": 1.65, "ZBL": 1.67, "Kr–C": 1.6, "Molière": 1.9}, "formulas'_errors_in_%_of_r²SCAN's_area": {"ZBL": 1.5, "Kr–C": -2.5, "Molière": 15.5}, "nuclear_stopping": {"Kr on Ru": {"energy_in_the_laboratory_eV": 1829, "eV_Å²": {"r²SCAN": 1490.0, "ZBL": 1510.0}}, "Ru on Kr": {"energy_in_the_laboratory_eV": 2206, "eV_Å²": {"r²SCAN": 1800.0, "ZBL": 1830.0}}}}, {"energy_eV": 3000, "area_Å²": {"r²SCAN": 0.858, "LDA": 0.855, "PBE0": 0.857, "ωB97M-V": 0.858, "Hartree–Fock": 0.858, "MP2": 0.857, "CCSD(T)": 0.858, "ZBL": 0.873, "Kr–C": 0.844, "Molière": 0.991}, "formulas'_errors_in_%_of_r²SCAN's_area": {"ZBL": 1.8, "Kr–C": -1.6, "Molière": 15.6}, "nuclear_stopping": {"Kr on Ru": {"energy_in_the_laboratory_eV": 5487, "eV_Å²": {"r²SCAN": 2330.0, "ZBL": 2370.0}}, "Ru on Kr": {"energy_in_the_laboratory_eV": 6618, "eV_Å²": {"r²SCAN": 2810.0, "ZBL": 2860.0}}}}]}, "electronic_states": {"about": "In r²SCAN. The screening is the energy as a share of the bare nuclei's repulsion. The spin is the excess of electrons with one spin over those with the other, or 2S. Where S² is well over S(S + 1), the determinant mixes several spin states, and its spin needn't be the true ground state's. Other methods' spins are given where their lowest configuration's differs. A dipole is positive if the second atom's end is. The next configuration's energy is over the lowest's, and is given only where one that was run lies within 1 eV. It has to differ in its numbers of σ, π, δ or φ electrons, or of doubly filled orbitals.", "values": [{"distance_Å": 0.3, "screening": 0.128, "electrons": "30 σ, 36 π, 12 δ, 2 φ", "spin": 0, "S²": 1.0, "highest_filled_level_eV": -4.71, "dipole_D": -2.28, "spin_in_other_methods": {"LDA": 2, "PBE0": 2, "Hartree–Fock": 2}, "next_configuration_eV": 0.88, "starts_tried": 13}, {"distance_Å": 0.35, "screening": 0.1, "electrons": "30 σ, 36 π, 12 δ, 2 φ", "spin": 0, "S²": 1.0, "highest_filled_level_eV": -0.24, "dipole_D": -2.3, "spin_in_other_methods": {"Hartree–Fock": 2}, "next_configuration_eV": 0.76, "starts_tried": 17}, {"distance_Å": 0.4, "screening": 0.0808, "electrons": "31 σ, 36 π, 12 δ, 1 φ", "spin": 2, "S²": 2.0, "highest_filled_level_eV": -1.07, "dipole_D": 2.37, "spin_in_other_methods": {"PBE0": 0, "Hartree–Fock": 0}, "next_configuration_eV": 0.4, "starts_tried": 12}, {"distance_Å": 0.45, "screening": 0.0651, "electrons": "32 σ, 36 π, 12 δ", "spin": 0, "S²": 0.0, "highest_filled_level_eV": -5.74, "dipole_D": -1.47, "starts_tried": 7}, {"distance_Å": 0.5, "screening": 0.0515, "electrons": "32 σ, 36 π, 12 δ", "spin": 0, "S²": 0.0, "highest_filled_level_eV": -6.59, "dipole_D": -1.08, "starts_tried": 6}, {"distance_Å": 0.6, "screening": 0.0338, "electrons": "32 σ, 36 π, 12 δ", "spin": 0, "S²": 0.0, "highest_filled_level_eV": -5.89, "dipole_D": -1.18, "starts_tried": 5}, {"distance_Å": 0.7, "screening": 0.0235, "electrons": "32 σ, 36 π, 12 δ", "spin": 0, "S²": 0.0, "highest_filled_level_eV": -6.12, "dipole_D": -1.48, "starts_tried": 5}, {"distance_Å": 0.8, "screening": 0.0168, "electrons": "32 σ, 36 π, 12 δ", "spin": 0, "S²": 0.0, "highest_filled_level_eV": -6.07, "dipole_D": -1.05, "starts_tried": 7}, {"distance_Å": 0.9, "screening": 0.0119, "electrons": "32 σ, 36 π, 12 δ", "spin": 0, "S²": 0.0, "highest_filled_level_eV": -5.88, "dipole_D": 0.31, "starts_tried": 9}, {"distance_Å": 1.0, "screening": 0.00833, "electrons": "32 σ, 36 π, 12 δ", "spin": 0, "S²": 0.0, "highest_filled_level_eV": -5.13, "dipole_D": 0.64, "next_configuration_eV": 0.21, "starts_tried": 11}, {"distance_Å": 1.1, "screening": 0.00582, "electrons": "34 σ, 34 π, 12 δ", "spin": 2, "S²": 2.01, "highest_filled_level_eV": -4.91, "dipole_D": -0.49, "next_configuration_eV": 0.19, "starts_tried": 14}, {"distance_Å": 1.2, "screening": 0.00406, "electrons": "34 σ, 34 π, 12 δ", "spin": 2, "S²": 2.01, "highest_filled_level_eV": -5.34, "dipole_D": 0.12, "next_configuration_eV": 0.95, "starts_tried": 15}, {"distance_Å": 1.3, "screening": 0.00286, "electrons": "34 σ, 34 π, 12 δ", "spin": 2, "S²": 2.01, "highest_filled_level_eV": -5.36, "dipole_D": 0.37, "starts_tried": 14}, {"distance_Å": 1.4, "screening": 0.00203, "electrons": "34 σ, 34 π, 12 δ", "spin": 2, "S²": 2.01, "highest_filled_level_eV": -4.88, "dipole_D": 0.39, "next_configuration_eV": 0.77, "starts_tried": 17}, {"distance_Å": 1.5, "screening": 0.00144, "electrons": "34 σ, 34 π, 12 δ", "spin": 2, "S²": 2.01, "highest_filled_level_eV": -4.35, "dipole_D": 0.31, "next_configuration_eV": 0.31, "starts_tried": 18}, {"distance_Å": 1.6, "screening": 0.00102, "electrons": "34 σ, 35 π, 11 δ", "spin": 2, "S²": 2.01, "highest_filled_level_eV": -4.26, "dipole_D": 0.61, "next_configuration_eV": 0.04, "starts_tried": 20}, {"distance_Å": 1.8, "screening": 0.000489, "electrons": "34 σ, 35 π, 11 δ", "spin": 2, "S²": 2.01, "highest_filled_level_eV": -4.08, "dipole_D": 0.24, "next_configuration_eV": 0.38, "starts_tried": 22}, {"distance_Å": 2.0, "screening": 0.000237, "electrons": "34 σ, 35 π, 11 δ", "spin": 2, "S²": 2.01, "highest_filled_level_eV": -3.86, "dipole_D": -0.1, "spin_in_other_methods": {"Hartree–Fock": 4}, "next_configuration_eV": 0.17, "starts_tried": 24}, {"distance_Å": 2.2, "screening": 0.000133, "electrons": "34 σ, 35 π, 11 δ", "spin": 2, "S²": 2.02, "highest_filled_level_eV": -3.57, "dipole_D": -0.37, "spin_in_other_methods": {"Hartree–Fock": 4}, "next_configuration_eV": 0.07, "starts_tried": 26}, {"distance_Å": 2.4, "screening": 7.39e-05, "electrons": "34 σ, 35 π, 11 δ", "spin": 4, "S²": 6.01, "highest_filled_level_eV": -3.98, "dipole_D": -2.84, "spin_in_other_methods": {"LDA": 2, "MP2": 2}, "next_configuration_eV": 0.12, "starts_tried": 22}, {"distance_Å": 2.6, "screening": 3.49e-05, "electrons": "34 σ, 35 π, 11 δ", "spin": 4, "S²": 6.0, "highest_filled_level_eV": -4.21, "dipole_D": -2.38, "next_configuration_eV": 0.11, "starts_tried": 21}, {"distance_Å": 2.8, "screening": 1.55e-05, "electrons": "34 σ, 35 π, 11 δ", "spin": 4, "S²": 6.0, "highest_filled_level_eV": -4.21, "dipole_D": -1.91, "next_configuration_eV": 0.1, "starts_tried": 26}, {"distance_Å": 3.0, "screening": 5.8e-06, "electrons": "34 σ, 35 π, 11 δ", "spin": 4, "S²": 6.0, "highest_filled_level_eV": -4.2, "dipole_D": -1.47, "next_configuration_eV": 0.07, "starts_tried": 26}, {"distance_Å": 3.25, "screening": 3.1e-08, "electrons": "34 σ, 35 π, 11 δ", "spin": 4, "S²": 6.0, "highest_filled_level_eV": -4.22, "dipole_D": -1.01, "next_configuration_eV": 0.05, "starts_tried": 27}]}, "convergence_with_the_basis": [{"distance_Å": 0.45, "r²SCAN_eV": {"double_zeta": 3322.4, "triple_zeta": 3298.3, "quadruple_zeta": 3295.3}, "triple_over_quadruple_in_%": 0.1}, {"distance_Å": 0.9, "r²SCAN_eV": {"double_zeta": 303.0, "triple_zeta": 301.3, "quadruple_zeta": 300.3}, "triple_over_quadruple_in_%": 0.4}, {"distance_Å": 1.4, "r²SCAN_eV": {"double_zeta": 33.58, "triple_zeta": 33.04, "quadruple_zeta": 32.91}, "triple_over_quadruple_in_%": 0.4}, {"distance_Å": 2.0, "r²SCAN_eV": {"double_zeta": 2.727, "triple_zeta": 2.703, "quadruple_zeta": 2.678}, "triple_over_quadruple_in_%": 0.9}], "against_VASP": {"about": "How close VASP's PAW files can come. These are other runs than those above: r²SCAN without spin and with Fermi smearing of 0.3 eV, for the pair and its atoms, so that both codes treat spin and occupations alike. The values are free energies. VASP had its PBE-made files, a cubic box of 11 Å and the stated cutoff. Its error is against PySCF with all electrons, and includes those of its frozen cores, its overlapping spheres, its cutoff and its box, and that of PySCF's basis. The box's reached 3.5% in tests with Cs, at 3 eV. VASP's error is given as a percentage only where the all-electron repulsion is over 3 eV. A null is a run that didn't converge or finish, as VASP's may not where its spheres overlap far.", "values": [{"distance_Å": 1.0, "all_electrons_eV": 188.3, "VASP_eV": {"Kr and Ru at 400 eV": 140.0, "Kr and Ru_pv at 400 eV": 178.3, "Kr_GW and Ru_sv_GW at 900 eV": 162.7}, "error_in_%": {"Kr and Ru at 400 eV": -25.6, "Kr and Ru_pv at 400 eV": -5.3, "Kr_GW and Ru_sv_GW at 900 eV": -13.6}}, {"distance_Å": 1.1, "all_electrons_eV": 118.9, "VASP_eV": {"Kr and Ru at 400 eV": 101.6, "Kr and Ru_pv at 400 eV": 121.6, "Kr_GW and Ru_sv_GW at 900 eV": 106.2}, "error_in_%": {"Kr and Ru at 400 eV": -14.6, "Kr and Ru_pv at 400 eV": 2.3, "Kr_GW and Ru_sv_GW at 900 eV": -10.7}}, {"distance_Å": 1.2, "all_electrons_eV": 75.84, "VASP_eV": {"Kr and Ru at 400 eV": 72.86, "Kr and Ru_pv at 400 eV": 81.92, "Kr_GW and Ru_sv_GW at 900 eV": 69.87}, "error_in_%": {"Kr and Ru at 400 eV": -3.9, "Kr and Ru_pv at 400 eV": 8.0, "Kr_GW and Ru_sv_GW at 900 eV": -7.9}}, {"distance_Å": 1.3, "all_electrons_eV": 48.87, "VASP_eV": {"Kr and Ru at 400 eV": 50.55, "Kr and Ru_pv at 400 eV": 54.2, "Kr_GW and Ru_sv_GW at 900 eV": 46.3}, "error_in_%": {"Kr and Ru at 400 eV": 3.4, "Kr and Ru_pv at 400 eV": 10.9, "Kr_GW and Ru_sv_GW at 900 eV": -5.2}}, {"distance_Å": 1.4, "all_electrons_eV": 31.66, "VASP_eV": {"Kr and Ru at 400 eV": 33.87, "Kr and Ru_pv at 400 eV": 35.23, "Kr_GW and Ru_sv_GW at 900 eV": 30.77}, "error_in_%": {"Kr and Ru at 400 eV": 7.0, "Kr and Ru_pv at 400 eV": 11.3, "Kr_GW and Ru_sv_GW at 900 eV": -2.8}}, {"distance_Å": 1.5, "all_electrons_eV": 20.44, "VASP_eV": {"Kr and Ru at 400 eV": 22.02, "Kr and Ru_pv at 400 eV": 22.46, "Kr_GW and Ru_sv_GW at 900 eV": 20.27}, "error_in_%": {"Kr and Ru at 400 eV": 7.8, "Kr and Ru_pv at 400 eV": 9.9, "Kr_GW and Ru_sv_GW at 900 eV": -0.8}}, {"distance_Å": 1.6, "all_electrons_eV": 13.03, "VASP_eV": {"Kr and Ru at 400 eV": 13.96, "Kr and Ru_pv at 400 eV": 14.06, "Kr_GW and Ru_sv_GW at 900 eV": 13.1}, "error_in_%": {"Kr and Ru at 400 eV": 7.2, "Kr and Ru_pv at 400 eV": 7.9, "Kr_GW and Ru_sv_GW at 900 eV": 0.6}}, {"distance_Å": 1.8, "all_electrons_eV": 4.89, "VASP_eV": {"Kr and Ru at 400 eV": 5.184, "Kr and Ru_pv at 400 eV": 5.154, "Kr_GW and Ru_sv_GW at 900 eV": 4.956}, "error_in_%": {"Kr and Ru at 400 eV": 6.0, "Kr and Ru_pv at 400 eV": 5.4, "Kr_GW and Ru_sv_GW at 900 eV": 1.3}}, {"distance_Å": 2.0, "all_electrons_eV": 1.469, "VASP_eV": {"Kr and Ru at 400 eV": 1.581, "Kr and Ru_pv at 400 eV": 1.561, "Kr_GW and Ru_sv_GW at 900 eV": 1.478}}, {"distance_Å": 2.2, "all_electrons_eV": 0.181, "VASP_eV": {"Kr and Ru at 400 eV": 0.221, "Kr and Ru_pv at 400 eV": 0.221, "Kr_GW and Ru_sv_GW at 900 eV": 0.177}}]}, "notes_on_the_results": {"doubts": ["At 2.2 Å a coupled-cluster amplitude is over 0.25, so one determinant describes the pair poorly, and MP2 and CCSD(T) are less sure there.", "At 0.35 Å the outermost electron's level is bound by under 1 eV, if at all, so the basis may hold it too tightly."]}, "run_times": ["a free atom's levels in PySCF, in r²SCAN and then Hartree–Fock, to choose its frozen core, 2 runs (1 atoms): 3 to 31 s each on 16 vCPUs (AMD EPYC, Intel Xeon).", "all-electron runs of a free atom in PySCF: a search of its configurations in r²SCAN, and then LDA, PBE0, ωB97M-V, Hartree–Fock, MP2 and CCSD(T), 2 runs (1 atoms): 10 to 129 s each on 16 vCPUs (AMD EPYC).", "all-electron runs of the pair at each distance in PySCF: a search of its configurations in r²SCAN, and then LDA, PBE0, ωB97M-V, Hartree–Fock, MP2 and CCSD(T) (2 atoms): 5,053 s on 32 vCPUs (AMD EPYC).", "a search of the pair's configurations, in all-electron Hartree–Fock in PySCF (2 atoms): 4,942 s on 16 vCPUs (Intel Xeon).", "all-electron runs of a free atom in PySCF, from each high-spin filling of its s and d orbitals: r²SCAN, LDA, PBE0, ωB97M-V, Hartree–Fock, MP2 and CCSD(T) (1 atoms): 512 s on 16 vCPUs (AMD EPYC).", "all-electron r²SCAN single points without spin in PySCF, of the pair and its atoms (2 atoms): 127 s on 16 vCPUs (AMD EPYC)."]}